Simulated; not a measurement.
{"formula": "Ta5AuS", "space_group": "F-43m", "property": "electric field gradients and quadrupole couplings", "method": {"name": "r²SCAN", "program": "dft", "known_error": "These runs use's own PAW data, which differ from the ground state's."}, "notes": ["The gradients are for atoms at rest. Vzz is the tensor's principal value of largest size. A coupling is the size of eQVzz/h, for the isotope's tabulated quadrupole moment Q (Stone, IAEA, INDC(NDS)-0833, 2021). A site's number counts its element's sites in the structure's order.", "Spin–orbit coupling is left out, which can move the gradients at and beside Ta and Au. In our tests it moved some heavy elements' by next to nothing, and Bi's in Bi₂Se₃ by over half."], "caution": "Some of these results are doubtful; see the notes after them.", "structure": {"cell": {"a": 12.551}, "sites": [["Ta", "16e", 0.0818, 0.0818, 0.0818], ["Ta", "16e", 0.8676, 0.8676, 0.8676], ["Ta", "24f", 0.2768, 0, 0], ["Ta", "24g", 0.0515, 0.25, 0.25], ["Au", "16e", 0.6495, 0.6495, 0.6495], ["S", "16e", 0.3808, 0.3808, 0.3808]], "relaxed_in": "r²SCAN", "starting_structure": "a calculated one from the Materials Project"}, "values": {"sites": {"Ta1": {"Vzz_1e21_V_per_m2": 9.29, "asymmetry": 0.0, "isotope": "181Ta", "quadrupole_coupling_size_MHz": 712, "highest_NQR_line_MHz": 153}, "Ta2": {"Vzz_1e21_V_per_m2": 2.98, "asymmetry": 0.0, "isotope": "181Ta", "quadrupole_coupling_size_MHz": 228, "highest_NQR_line_MHz": 48.9}, "Ta3": {"Vzz_1e21_V_per_m2": -11.6, "asymmetry": 0.4, "isotope": "181Ta", "quadrupole_coupling_size_MHz": 891, "highest_NQR_line_MHz": 188}, "Ta4": {"Vzz_1e21_V_per_m2": -23.1, "asymmetry": 0.42, "isotope": "181Ta", "quadrupole_coupling_size_MHz": 1772, "highest_NQR_line_MHz": 373}, "Au": {"Vzz_1e21_V_per_m2": 23.9, "asymmetry": 0.0, "Vzz_axis": "along ⟨111⟩", "isotope": "197Au", "quadrupole_coupling_size_MHz": 316, "highest_NQR_line_MHz": 158}, "S": {"Vzz_1e21_V_per_m2": -1.68, "asymmetry": 0.0, "isotope": "33S", "quadrupole_coupling_size_MHz": 2.82, "highest_NQR_line_MHz": 1.41}}}, "ground_state": {"method": "r²SCAN", "program": "dft", "energy_above_hull_meV_per_atom": 0, "magnetic_order": "none"}, "notes_on_the_results": {"notes": ["Among the atoms of Au, Vzz lies along 4 different directions.", "By Löwdin's projections in the DFT code, Au's d orbitals hold 9.44 electrons, and dxy + dx²−y² − (dxz + dyz)/2 − dz² is −0.08, with z along the axis of Vzz. These counts move charge from anions to cations, so they compare only between sites with like neighbours, and to about 0.03 electron. A positive imbalance makes Vzz more positive, but uneven p orbitals, which aren't counted, often outweigh it.", "The gradient at Au is less sure than the known error says. Those of linear gold(I) were 11 to 38% too small, and those of square-planar gold(III) up to 1.9 mm/s off, most of all where the measured one is near zero.", "At Ta1, Ta2, Ta3, Ta4 and S, a coarser mesh of k-points may change the gradient by up to a quarter, or by 0.04 × 10²¹ V/m² where it is small."]}, "run_times": {"this_property": ["r²SCAN single point with electric field gradients (28 atoms, 6×6×6 k-mesh): 4.7 min on 4 vCPUs (Intel Xeon).", "r²SCAN single point with electric field gradients on a coarser k-mesh as a check (28 atoms, 5×5×5 k-mesh): 53 s on 4 vCPUs (Intel Xeon).", "r²SCAN single point (28 atoms, 6×6×6 k-mesh): 26 s on 16 vCPUs (AMD EPYC).", "Together these used 29 vCPU-minutes."]}}